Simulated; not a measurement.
{"fragment": "Rh(CH2CHCHCH)", "formula": "RhC4H5", "face": "Rh(100)", "about": "Part of a network of reactions for the thermal atomic layer deposition of Rh on itself. The slab was cut from the crystal at rev-vdW-DF2's lattice (a = 3.811 Å), and is 7.6 Å thick, with its lowest 60% of atoms held. In rev-vdW-DF2 its surface energy is 14% above that of the lowest face that was tried, (111). In rev-vdW-DF2's tests of this slab with Cl, CO and an adatom, a finer k-mesh than the energies' moved an energy of adsorption by up to 0.01 eV (0.6%), a wider cell (where the site was the same) by 0.007 eV (0.4%), and more held layers by 0.02 eV (1.1%), where the percentages are of those energies' mean size.", "method": "Plane-wave PAW DFT. rev-vdW-DF2 made the structures and vibrations, from starts that learned potentials proposed, and r²SCAN+rVV10, optB88-vdW and RPBE are single points on those structures. optB88-vdW is close kin to rev-vdW-DF2, so their agreement shows little, and RPBE has no dispersion, so it binds large fragments too weakly. A star marks what is adsorbed. Each fragment is alone in its cell on a clean face, where a film that grows is crowded and rough. Energies are electronic, with no zero-point energy unless they say so. The slab is Rh80, with its lowest 48 atoms held, in a cell of 1.16 nm² by 25 Å, with a dipole correction. Its k-mesh is 2×2 shifted for structures and 3×3 for energies, which are extrapolated from a Gaussian smearing of 0.2 eV. Each energy had a search for lower electronic states. rev-vdW-DF2's also tested for a magnet, and the other methods have spin only where it found one. Free molecules and solids were relaxed in rev-vdW-DF2 too, in cells and meshes of their own, and each method has one cutoff for them and the slab. Atoms count as bonded within 1.22 times the sum of their covalent radii plus 0.1 Å, and hollows of different stacking aren't told apart. Wavenumbers are with the slab held still, so by the reduced mass the stretch of a bond to one of its atoms is too low, by up to about half where that atom is much the lighter.", "search": "The learned potential PET-MAD relaxed 112 starts, which were made by docking it at random sites. It then tried 96 changes to the lowest. Another learned potential relaxed 144 more starts. DFT relaxed 5 of the proposed structures.", "known_errors": ["Against 9 binding energies of H, O and small molecules on Ru, Rh and Ir, derived from measurements, the mean absolute error was 0.33 eV (29% of the mean size) in rev-vdW-DF2, 0.49 (43%) in r²SCAN+rVV10, 0.33 (29%) in optB88-vdW and 0.29 (25%) in RPBE. In rev-vdW-DF2, all of them were too strong. RPBE's error is mostly that of NH₃ and two alkanes, which it binds too weakly or not at all. In rev-vdW-DF2, 7 differences between them of over 0.2 eV (0.61 on average) were 25% off, and 100% had the right sign. So rev-vdW-DF2 missed our pass mark (0.2 eV and 25%, with differences under 50% off and 85% right in sign). Trends between faces are barely tested. No measured case had a halogen, a precursor or a large ligand, or was on Mo or a compound.", "In all 26 whole reactions that were checked against tabulated enthalpies (of metal halides, carbonyls and RuO₄), all four methods put the way from the gaseous precursor to the film too far uphill, by a mean 1.6 to 1.9 eV a molecule (47% to 57% of the mean size). Their spread doesn't show this error, and how it's shared among the steps is unknown.", "A random 75 early fragments were searched again, about three times as hard and from another seed. In rev-vdW-DF2 that found a state over 0.1 eV lower (3% of a mean formation energy) in 6 of them, by at most 0.8 eV. The larger ones among them had had about 50 to 65 starts on PET-MAD, where later ones have 112."], "first_starts_that_became_something_else_on_PET-MAD": {"Rh(CH2CHCCH)* + H*": 3, "Rh(CHCHCHCH)* + H*": 2, "RhH(CH2CHC)* + CH*": 1, "RhH(CHCHCHCH)*": 1, "others": 1}, "formation_energy_eV": {"reaction": "Rh(solid) + 4 CH4(g) → Rh(CH2CHCHCH)* + 5.5 H2(g)", "rev-vdW-DF2": 3.48, "r²SCAN+rVV10": 3.71, "optB88-vdW": 3.5, "RPBE": 4.89, "range": "1.41 eV, 36% of their mean size (0.23 eV without RPBE)", "signs": "agree"}, "in_rev-vdW-DF2": {"bonded": "Rh to 4 Rh; C to 2 Rh; C to 1 Rh", "bonds_to_the_slab_Å": {"Rh1–Rh(s)": [2.5, 2.55, 2.6, 2.63], "C2–Rh(s)": [2.04, 2.04], "C4–Rh(s)": [2.14]}, "own_bonds_Å": {"C2–C4": 1.47, "Rh1–C6": 2.31, "C4–C6": 1.47, "Rh1–C8": 2.12, "C6–C8": 1.42}, "bader_charge_e": -0.21, "bader_charges_e": {"Rh1": 0.1, "C2": -0.23, "C4": -0.12, "C6": -0.06, "C8": -0.11}, "work_function_eV": {"clean": 5.37, "with_it": 4.66}, "d_band_centre_of_the_bonded_atoms_when_clean_eV": -1.69, "largest_move_of_a_slab_atom_Å": 0.12, "wavenumbers_cm-1": "51 109 129 161 186 208 301 361 395 432 465 570 621 679 813 886 888 920 1034 1045 1128 1185 1218 1363 1444 2569 2915 2995 3030 3079", "poses_and_their_eV_above_it_on_the_structures_mesh": [["Rh to 4 Rh; C to 2 Rh; C to 1 Rh (×2)", -0.02], ["Rh to 4 Rh; C to 2 Rh; C to 1 Rh", 0.0], ["Rh to 4 Rh; C to 1 Rh (×4)", 0.03], ["Rh to 4 Rh; C to 1 Rh (×4)", 0.19], ["Rh to 4 Rh; C to 2 Rh (×2); H to 1 Rh; C to 1 Rh", 0.25]], "structure_Å": "Rh1 0.00 0.00 1.73; C2 -2.56 -3.56 1.54; H3 -2.50 -4.27 2.39; C4 -2.37 -2.12 1.83; H5 -3.31 -1.52 1.99; C6 -1.27 -1.68 2.69; H7 -0.54 -2.46 2.93; C8 -1.21 -0.46 3.41; H9 -0.59 -0.40 4.30; H10 -2.08 0.22 3.39; Rh(s) -1.26 1.33 0.03; Rh(s) -1.31 -1.44 0.09; Rh(s) 1.47 1.32 0.05; Rh(s) 1.45 -1.39 0.05; Rh(s) -1.27 -4.10 0.05; Rh(s) -3.92 -4.06 0.11"}, "run_times": ["a search for a fragment's poses with the learned potential PET-MAD (90 atoms): 766 s on 16 vCPUs (AMD EPYC).", "relaxations with a learned potential, and not DFT (90 atoms): 19 s on one shared H100.", "rev-vdW-DF2 relaxation of a slab, 6 runs (80 to 90 atoms): 67 to 595 s each on 16 vCPUs (AMD EPYC, Intel Xeon).", "rev-vdW-DF2 single point on a slab, with a search for lower electronic states, 4 runs (80 to 90 atoms): 36 to 697 s each on 16 vCPUs (AMD EPYC, Intel Xeon).", "r²SCAN+rVV10 single point on a slab, with a search for lower electronic states, 2 runs (80 to 90 atoms): 157 to 394 s each on 16 vCPUs (AMD EPYC, Intel Xeon).", "optB88-vdW single point on a slab, with a search for lower electronic states, 2 runs (80 to 90 atoms): 62 to 129 s each on 16 vCPUs (AMD EPYC, Intel Xeon).", "RPBE single point on a slab, with a search for lower electronic states, 2 runs (80 to 90 atoms): 115 to 153 s each on 16 vCPUs (Intel Xeon).", "rev-vdW-DF2 force constants of an adsorbate by finite differences in the DFT code, 2 runs (90 atoms): 630 to 712 s each on 16 vCPUs (AMD EPYC)."]}